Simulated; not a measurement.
{"formula": "Tl4O3", "space_group": "P2_1/m", "property": "band gap under pressure", "method": {"name": "r²SCAN+rVV10, from cells of slightly less and more volume with the shape and atoms relaxed, at 0 K", "program": "dft", "known_error": "In our tests of r²SCAN on nine mostly stiff crystals without moments, the gap's dE/d ln V was on average 1.0 eV from the measured one and its dE/dP 7 meV per GPa, though a soft crystal's error per GPa can be many times that."}, "notes": ["Its molecules, chains or layers are only weakly bound to one another, so the modulus, and any slope per GPa, is rough.", "The slopes leave out spin–orbit coupling, which can change them."], "caution": "The crystal's structure or ground state is in some doubt; see the notes after the results.", "structure": {"cell": {"a": 7.572, "b": 3.473, "c": 10.874, "beta": 109.25}, "sites": [["Tl", "2e", 0.075, 0.25, 0.3912], ["Tl", "2e", 0.2763, 0.25, 0.8671], ["Tl", "2e", 0.5663, 0.25, 0.3668], ["Tl", "2e", 0.8044, 0.25, 0.8552], ["O", "2e", 0.1354, 0.25, 0.6111], ["O", "2e", 0.7213, 0.25, 0.5984], ["O", "2e", 0.9767, 0.25, 0.174]], "relaxed_in": "r²SCAN+rVV10", "starting_structure": "a calculated one from the Materials Project"}, "values": {"gap_slope_with_pressure_meV_per_GPa": -129, "gap_slope_with_log_volume_eV": 4.03, "least_direct_gap_slope_with_log_volume_eV": 3.25, "hydrostatic_bulk_modulus_GPa": 31.2}, "ground_state": {"method": "r²SCAN+rVV10", "program": "dft", "energy_above_hull_meV_per_atom": 0, "band_gap_eV": 0.91, "band_gap_with_spin_orbit_eV": 0.85, "magnetic_order": "none"}, "notes_on_the_results": {"notes": ["With 2% less and more volume (steps of 0.02 in ln V), and the shape and atoms relaxed, the pressure changes by +0.69 and −0.55 GPa, which is a bulk modulus of 31.2 GPa. Each 1% of volume changes a by 0.45%, b by 0.16% and c by 0.39%, and the angles too.", "The r²SCAN+rVV10 gap changes by −80 meV when squeezed and by +81 meV when stretched, so dE/d ln V is 4.03 eV and dE/dP is −129.4 meV per GPa.", "The least direct gap changes by −64 meV when squeezed and by +66 meV when stretched, so its dE/d ln V is 3.25 eV and its dE/dP is −104.2 meV per GPa.", "The remaining notes are on the crystal's structure and ground state.", "At its size, the gap in r²SCAN+rVV10 is typically 20 to 40% too narrow, by our tests, and can be under half the real one."]}, "run_times": {"this_property": ["r²SCAN+rVV10 relaxation in a fixed cell, 9 runs (14 atoms, 144 k-points): from 10 s (2 steps) to 27 s (6 steps) on 16 vCPUs (AMD EPYC), summing to 2.9 min.", "r²SCAN+rVV10 single point with band energies, 3 runs (14 atoms, bands at 64 k-points): from 8 s (48 k-points) to 9 s (36 k-points) on 16 vCPUs (AMD EPYC), summing to 25 s.", "Together these used 53 vCPU-minutes."]}}